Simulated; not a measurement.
{"material": "amorphous Ba₀.₆In₀.₄O₁.₂ on 4H-SiC", "family": "amorphous insulators on GaN and silicon carbide", "design": {"channel": "4H-SiC", "host": "Ba", "guest": "In", "share": 0.4, "nitrogen": 0}, "what": "one periodic stack of amorphous Ba₀.₆In₀.₄O₁.₂ and 4H-SiC(0001), with two interfaces", "formula": "Ba24In16C120H24O60Si120", "method": "Quenched from the melt with the learned potential PET-MAD, and partly relaxed in r²SCAN with the channel's inner planes held. The barriers use this stack's line-up, HSE06 edges for the channel, and dielectric-dependent PBE0 edges for the vibrating glass. The channel is two mirrored halves, whose backs are capped with hydrogen and face each other across a gap.", "check_against_measurements": {"summary": "Barriers for holes were compared with 18 photoemission values from three groups, mostly of simple oxides on GaN. A change of insulator within one group's values was 0.63 eV off, against 1.03 eV for predicting no change, but among the metal oxides alone it was hardly better than predicting no change. Barriers for electrons failed the same check (1.6 eV off, no better than no change), and oxynitrides, the interface's own dipole and the other properties are unchecked.", "properties": {"barrier for holes": {"bar": "missed, with an error in a change of 0.63 eV, where 0.5 was allowed and predicting no change gives 1.03", "least_change_taken_as_resolved": "0.65 eV"}}, "failed": {"barrier for electrons": "an error in a change of 1.63 eV, against a bar of 0.50 and 1.60 for predicting no change"}}, "known_limit": "Against 12 measured cases on GaN and SiC, ten of this method's conduction edges were within about 0.8 eV, as often high as low. MgO's was about 3 eV too low, and that of an oxide of Al and Ti 1.5 eV too high. So a change in the barrier for electrons between insulators was no better than predicting none.", "caveats": ["By our own rule, a cell is partly crystallised if its cations' strongest Bragg peak is over half a perfect crystal's. Glassy ones have 0.15 to 0.4 of it, and some lie between.", "The hybrid's gaps of these glasses can miss those of real films by about 2 eV either way. Silica's is 9.9 eV against a measured 8.9 (Afanas'ev and Stesmans, 2000), and MgO's barriers on GaN are 2.3 eV for holes and 0.1 for electrons, against a measured 1.2 and 2.8 (Supardan and colleagues, 2019)."], "quench_ps": 13.8, "partly_crystallised": false, "strongest_bragg_peak_of_the_cations": 0.254, "barriers_ev": {"electrons": -0.689, "holes": 1.261}, "r2scan_gap_at_one_k_point_ev": 1.26, "largest_force_left_ev_angstrom": 0.11, "structure_from_learned_potential": {"lattice_angstrom": [[9.228, 5.328, 0.0], [-9.228, 5.328, 0.0], [0.0, 0.0, 50.328]], "sites_fractional": [["Si", 0.003, 0.5071, 0.546], ["Si", 0.1661, 0.8362, 0.5456], ["Si", 0.9956, 0.9978, 0.5457], ["Si", 0.1588, 0.3325, 0.5462], ["Si", 0.3354, 0.666, 0.547], ["Si", 0.3307, 0.1696, 0.5465], ["Si", 0.4981, 0.5022, 0.5456], ["Si", 0.667, 0.8346, 0.5341], ["Si", 0.4981, 0.0039, 0.5459], ["Si", 0.6693, 0.3369, 0.5449], ["Si", 0.8372, 0.6681, 0.5427], ["Si", 0.8257, 0.1623, 0.5451], ["C", 0.1714, 0.6711, 0.5329], ["C", 0.3327, 0.0031, 0.5329], ["C", 0.1629, 0.1661, 0.5334], ["C", 0.3313, 0.4993, 0.533], ["C", 0.4994, 0.8361, 0.5325], ["C", 0.5, 0.336, 0.5331], ["C", 0.6663, 0.6659, 0.5313], ["C", 0.8344, 0.0019, 0.5308], ["C", 0.6631, 0.1676, 0.5323], ["C", 0.8339, 0.5009, 0.5316], ["C", 0.0008, 0.8357, 0.5316], ["C", 0.9939, 0.333, 0.5328], ["Si", 0.1674, 0.667, 0.4953], ["Si", 0.3332, 0.0011, 0.4952], ["Si", 0.1664, 0.1665, 0.4954], ["Si", 0.3319, 0.4991, 0.4953], ["Si", 0.4981, 0.8339, 0.4939], ["Si", 0.4993, 0.3332, 0.4952], ["Si", 0.6663, 0.665, 0.4934], ["Si", 0.8353, 0.0019, 0.4933], ["Si", 0.6659, 0.1675, 0.4949], ["Si", 0.8339, 0.4995, 0.4945], ["Si", 0.0013, 0.8341, 0.4945], ["Si", 0.9989, 0.3338, 0.4953], ["C", 0.1667, 0.5, 0.4821], ["C", 0.3333, 0.8333, 0.4821], ["C", 0.1667, 1.0, 0.4821], ["C", 0.3333, 0.3333, 0.4821], ["C", 0.5, 0.6667, 0.4821], ["C", 0.5, 0.1667, 0.4821], ["C", 0.6667, 0.5, 0.4821], ["C", 0.8333, 0.8333, 0.4821], ["C", 0.6667, 1.0, 0.4821], ["C", 0.8333, 0.3333, 0.4821], ["C", 0.0, 0.6667, 0.4821], ["C", 0.0, 0.1667, 0.4821], ["Si", 0.1667, 0.5, 0.4445], ["Si", 0.3333, 0.8333, 0.4445], ["Si", 0.1667, 1.0, 0.4445], ["Si", 0.3333, 0.3333, 0.4445], ["Si", 0.5, 0.6667, 0.4445], ["Si", 0.5, 0.1667, 0.4445], ["Si", 0.6667, 0.5, 0.4445], ["Si", 0.8333, 0.8333, 0.4445], ["Si", 0.6667, 1.0, 0.4445], ["Si", 0.8333, 0.3333, 0.4445], ["Si", 0.0, 0.6667, 0.4445], ["Si", 0.0, 0.1667, 0.4445], ["C", 0.1667, 0.6667, 0.4319], ["C", 0.3333, 0.0, 0.4319], ["C", 0.1667, 0.1667, 0.4319], ["C", 0.3333, 0.5, 0.4319], ["C", 0.5, 0.8333, 0.4319], ["C", 0.5, 0.3333, 0.4319], ["C", 0.6667, 0.6667, 0.4319], ["C", 0.8333, 0.0, 0.4319], ["C", 0.6667, 0.1667, 0.4319], ["C", 0.8333, 0.5, 0.4319], ["C", 0.0, 0.8333, 0.4319], ["C", 0.0, 0.3333, 0.4319], ["Si", 0.1667, 0.6667, 0.3944], ["Si", 0.3333, 0.0, 0.3944], ["Si", 0.1667, 0.1667, 0.3944], ["Si", 0.3333, 0.5, 0.3944], ["Si", 0.5, 0.8333, 0.3944], ["Si", 0.5, 0.3333, 0.3944], ["Si", 0.6667, 0.6667, 0.3944], ["Si", 0.8333, 0.0, 0.3944], ["Si", 0.6667, 0.1667, 0.3944], ["Si", 0.8333, 0.5, 0.3944], ["Si", 0.0, 0.8333, 0.3944], ["Si", 0.0, 0.3333, 0.3944], ["C", 1.0, 0.5, 0.382], ["C", 0.1667, 0.8333, 0.382], ["C", 0.0, 0.0, 0.382], ["C", 0.1667, 0.3333, 0.382], ["C", 0.3333, 0.6667, 0.382], ["C", 0.3333, 0.1667, 0.382], ["C", 0.5, 0.5, 0.382], ["C", 0.6667, 0.8333, 0.382], ["C", 0.5, 1.0, 0.382], ["C", 0.6667, 0.3333, 0.382], ["C", 0.8333, 0.6667, 0.382], ["C", 0.8333, 0.1667, 0.382], ["Si", 1.0, 0.5, 0.3444], ["Si", 0.1667, 0.8333, 0.3444], ["Si", 0.0, 0.0, 0.3444], ["Si", 0.1667, 0.3333, 0.3444], ["Si", 0.3333, 0.6667, 0.3444], ["Si", 0.3333, 0.1667, 0.3444], ["Si", 0.5, 0.5, 0.3444], ["Si", 0.6667, 0.8333, 0.3444], ["Si", 0.5, 1.0, 0.3444], ["Si", 0.6667, 0.3333, 0.3444], ["Si", 0.8333, 0.6667, 0.3444], ["Si", 0.8333, 0.1667, 0.3444], ["C", 0.1667, 0.6667, 0.3319], ["C", 0.3333, 0.0, 0.3319], ["C", 0.1667, 0.1667, 0.3319], ["C", 0.3333, 0.5, 0.3319], ["C", 0.5, 0.8333, 0.3319], ["C", 0.5, 0.3333, 0.3319], ["C", 0.6667, 0.6667, 0.3319], ["C", 0.8333, 0.0, 0.3319], ["C", 0.6667, 0.1667, 0.3319], ["C", 0.8333, 0.5, 0.3319], ["C", 0.0, 0.8333, 0.3319], ["C", 0.0, 0.3333, 0.3319], ["H", 0.1667, 0.6667, 0.3106], ["H", 0.3333, 0.0, 0.3106], ["H", 0.1667, 0.1667, 0.3106], ["H", 0.3333, 0.5, 0.3106], ["H", 0.5, 0.8333, 0.3106], ["H", 0.5, 0.3333, 0.3106], ["H", 0.6667, 0.6667, 0.3106], ["H", 0.8333, 0.0, 0.3106], ["H", 0.6667, 0.1667, 0.3106], ["H", 0.8333, 0.5, 0.3106], ["H", 0.0, 0.8333, 0.3106], ["H", 0.0, 0.3333, 0.3106], ["Si", 0.0044, 0.5025, 0.9988], ["Si", 0.1687, 0.8417, 0.9991], ["Si", 0.9946, 0.9958, 0.999], ["Si", 0.1652, 0.3316, 0.9973], ["Si", 0.3353, 0.6699, 0.9973], ["Si", 0.3368, 0.1699, 0.9983], ["Si", 0.505, 0.503, 0.9996], ["Si", 0.6694, 0.8362, 0.0087], ["Si", 0.4996, 0.0097, 0.9988], ["Si", 0.6707, 0.3395, 0.9995], ["Si", 0.8407, 0.672, 0.9989], ["Si", 0.8299, 0.1656, 0.9992], ["C", 0.1711, 0.6718, 0.0117], ["C", 0.3358, 0.005, 0.0129], ["C", 0.1661, 0.1656, 0.0112], ["C", 0.3347, 0.5019, 0.0111], ["C", 0.5018, 0.8388, 0.0117], ["C", 0.5021, 0.3362, 0.0126], ["C", 0.6707, 0.6696, 0.0133], ["C", 0.834, 0.0033, 0.0142], ["C", 0.667, 0.1709, 0.0125], ["C", 0.8375, 0.5042, 0.0125], ["C", 0.0006, 0.8354, 0.0132], ["C", 0.9995, 0.332, 0.0119], ["Si", 0.1671, 0.6671, 0.049], ["Si", 0.3337, 0.0014, 0.0496], ["Si", 0.1671, 0.1665, 0.0489], ["Si", 0.3324, 0.4994, 0.0488], ["Si", 0.4987, 0.8343, 0.0502], ["Si", 0.5001, 0.3331, 0.0496], ["Si", 0.6676, 0.666, 0.0508], ["Si", 0.8348, 0.0018, 0.0511], ["Si", 0.6667, 0.1684, 0.0496], ["Si", 0.8342, 0.5004, 0.0495], ["Si", 0.0006, 0.8334, 0.0497], ["Si", 0.0001, 0.3333, 0.0491], ["C", 0.1667, 0.5, 0.0624], ["C", 0.3333, 0.8333, 0.0624], ["C", 0.1667, 1.0, 0.0624], ["C", 0.3333, 0.3333, 0.0624], ["C", 0.5, 0.6667, 0.0624], ["C", 0.5, 0.1667, 0.0624], ["C", 0.6667, 0.5, 0.0624], ["C", 0.8333, 0.8333, 0.0624], ["C", 0.6667, 1.0, 0.0624], ["C", 0.8333, 0.3333, 0.0624], ["C", 0.0, 0.6667, 0.0624], ["C", 0.0, 0.1667, 0.0624], ["Si", 0.1667, 0.5, 0.1001], ["Si", 0.3333, 0.8333, 0.1001], ["Si", 0.1667, 1.0, 0.1001], ["Si", 0.3333, 0.3333, 0.1001], ["Si", 0.5, 0.6667, 0.1001], ["Si", 0.5, 0.1667, 0.1001], ["Si", 0.6667, 0.5, 0.1001], ["Si", 0.8333, 0.8333, 0.1001], ["Si", 0.6667, 1.0, 0.1001], ["Si", 0.8333, 0.3333, 0.1001], ["Si", 0.0, 0.6667, 0.1001], ["Si", 0.0, 0.1667, 0.1001], ["C", 0.1667, 0.6667, 0.1126], ["C", 0.3333, 0.0, 0.1126], ["C", 0.1667, 0.1667, 0.1126], ["C", 0.3333, 0.5, 0.1126], ["C", 0.5, 0.8333, 0.1126], ["C", 0.5, 0.3333, 0.1126], ["C", 0.6667, 0.6667, 0.1126], ["C", 0.8333, 0.0, 0.1126], ["C", 0.6667, 0.1667, 0.1126], ["C", 0.8333, 0.5, 0.1126], ["C", 0.0, 0.8333, 0.1126], ["C", 0.0, 0.3333, 0.1126], ["Si", 0.1667, 0.6667, 0.1501], ["Si", 0.3333, 0.0, 0.1501], ["Si", 0.1667, 0.1667, 0.1501], ["Si", 0.3333, 0.5, 0.1501], ["Si", 0.5, 0.8333, 0.1501], ["Si", 0.5, 0.3333, 0.1501], ["Si", 0.6667, 0.6667, 0.1501], ["Si", 0.8333, 0.0, 0.1501], ["Si", 0.6667, 0.1667, 0.1501], ["Si", 0.8333, 0.5, 0.1501], ["Si", 0.0, 0.8333, 0.1501], ["Si", 0.0, 0.3333, 0.1501], ["C", 1.0, 0.5, 0.1625], ["C", 0.1667, 0.8333, 0.1625], ["C", 0.0, 0.0, 0.1625], ["C", 0.1667, 0.3333, 0.1625], ["C", 0.3333, 0.6667, 0.1625], ["C", 0.3333, 0.1667, 0.1625], ["C", 0.5, 0.5, 0.1625], ["C", 0.6667, 0.8333, 0.1625], ["C", 0.5, 1.0, 0.1625], ["C", 0.6667, 0.3333, 0.1625], ["C", 0.8333, 0.6667, 0.1625], ["C", 0.8333, 0.1667, 0.1625], ["Si", 1.0, 0.5, 0.2001], ["Si", 0.1667, 0.8333, 0.2001], ["Si", 0.0, 0.0, 0.2001], ["Si", 0.1667, 0.3333, 0.2001], ["Si", 0.3333, 0.6667, 0.2001], ["Si", 0.3333, 0.1667, 0.2001], ["Si", 0.5, 0.5, 0.2001], ["Si", 0.6667, 0.8333, 0.2001], ["Si", 0.5, 1.0, 0.2001], ["Si", 0.6667, 0.3333, 0.2001], ["Si", 0.8333, 0.6667, 0.2001], ["Si", 0.8333, 0.1667, 0.2001], ["C", 0.1667, 0.6667, 0.2126], ["C", 0.3333, 0.0, 0.2126], ["C", 0.1667, 0.1667, 0.2126], ["C", 0.3333, 0.5, 0.2126], ["C", 0.5, 0.8333, 0.2126], ["C", 0.5, 0.3333, 0.2126], ["C", 0.6667, 0.6667, 0.2126], ["C", 0.8333, 0.0, 0.2126], ["C", 0.6667, 0.1667, 0.2126], ["C", 0.8333, 0.5, 0.2126], ["C", 0.0, 0.8333, 0.2126], ["C", 0.0, 0.3333, 0.2126], ["H", 0.1667, 0.6667, 0.2339], ["H", 0.3333, 0.0, 0.2339], ["H", 0.1667, 0.1667, 0.2339], ["H", 0.3333, 0.5, 0.2339], ["H", 0.5, 0.8333, 0.2339], ["H", 0.5, 0.3333, 0.2339], ["H", 0.6667, 0.6667, 0.2339], ["H", 0.8333, 0.0, 0.2339], ["H", 0.6667, 0.1667, 0.2339], ["H", 0.8333, 0.5, 0.2339], ["H", 0.0, 0.8333, 0.2339], ["H", 0.0, 0.3333, 0.2339], ["Ba", 0.4968, 0.6284, 0.8162], ["O", 0.8366, 0.6691, 0.5749], ["O", 0.1449, 0.1233, 0.7489], ["In", 0.5965, 0.3089, 0.8198], ["O", 0.0294, 0.5125, 0.8624], ["O", 0.4674, 0.0618, 0.6355], ["In", 0.5239, 0.9548, 0.7321], ["Ba", 0.3033, 0.3842, 0.6147], ["O", 0.3948, 0.1614, 0.8366], ["Ba", 0.7511, 0.8101, 0.6731], ["O", 0.6003, 0.4208, 0.7826], ["O", 0.7533, 0.4039, 0.7231], ["O", 0.5367, 0.5191, 0.9685], ["O", 0.1646, 0.3416, 0.902], ["O", 0.4939, 0.9994, 0.5785], ["O", 0.7888, 0.0773, 0.6783], ["O", 0.4466, 0.8573, 0.8235], ["O", 0.0402, 0.2962, 0.7065], ["O", 0.9099, 0.4459, 0.7826], ["O", 0.2676, 0.5814, 0.7869], ["Ba", 0.7652, 0.4033, 0.8781], ["In", 0.6454, 0.0383, 0.8118], ["O", 0.6768, 0.3414, 0.5781], ["O", 0.3572, 0.6886, 0.9658], ["O", 0.2716, 0.2325, 0.6772], ["Ba", 0.032, 0.386, 0.8212], ["In", 0.6808, 0.5281, 0.6012], ["Ba", 0.8708, 0.6618, 0.8008], ["O", 0.1558, 0.6592, 0.7087], ["Ba", 0.3703, 0.5046, 0.9339], ["In", 0.776, 0.2354, 0.705], ["In", 0.7071, 0.4672, 0.9491], ["O", 0.1352, 0.8324, 0.7941], ["In", 0.2135, 0.5257, 0.8776], ["Ba", 0.9988, 0.6147, 0.6714], ["O", 0.5778, 0.8012, 0.7242], ["Ba", 0.1315, 0.7128, 0.9313], ["O", 0.5425, 0.3611, 0.6247], ["Ba", 0.0989, 0.837, 0.7352], ["O", 0.5386, 0.3587, 0.9198], ["O", 0.103, 0.867, 0.6362], ["Ba", 0.3591, 0.6125, 0.6847], ["O", 0.5162, 0.5249, 0.5777], ["Ba", 0.6143, 0.9097, 0.9396], ["O", 0.1631, 0.3273, 0.9654], ["Ba", 0.9361, 0.31, 0.9319], ["Ba", 0.9296, 0.3285, 0.6065], ["O", 0.6203, 0.1043, 0.9121], ["O", 0.7299, 0.1411, 0.7433], ["O", 0.0275, 0.9536, 0.693], ["O", 0.7992, 0.1251, 0.5763], ["Ba", 0.6581, 0.8664, 0.5981], ["Ba", 0.1331, 0.0982, 0.9344], ["In", 0.2988, 0.7861, 0.7919], ["Ba", 0.8481, 0.9816, 0.7562], ["O", 0.6422, 0.4909, 0.8424], ["O", 0.9552, 0.9791, 0.9685], ["Ba", 0.3028, 0.1058, 0.787], ["In", 0.1366, 0.1662, 0.7104], ["O", 0.8063, 0.1366, 0.9681], ["O", 0.0092, 0.5016, 0.9673], ["In", 0.7146, 0.3226, 0.7624], ["O", 0.0078, 0.526, 0.5775], ["O", 0.2958, 0.0266, 0.9085], ["O", 0.2946, 0.4659, 0.8457], ["In", 0.9863, 0.8355, 0.601], ["O", 0.962, 0.9791, 0.5774], ["O", 0.867, 0.5056, 0.9214], ["O", 0.3345, 0.1791, 0.579], ["O", 0.3563, 0.9125, 0.7565], ["O", 0.4977, 0.0153, 0.9669], ["O", 0.7462, 0.9276, 0.8019], ["In", 0.9973, 0.2787, 0.665], ["O", 0.0375, 0.1572, 0.6373], ["In", 0.4706, 0.1424, 0.9343], ["O", 0.1446, 0.3323, 0.5778], ["Ba", 0.3752, 0.3104, 0.8721], ["O", 0.1693, 0.8667, 0.9682], ["Ba", 0.0962, 0.4823, 0.7461], ["O", 0.3516, 0.7053, 0.9], ["O", 0.3499, 0.1806, 0.9664], ["O", 0.5241, 0.8116, 0.6472], ["Ba", 0.5482, 0.3269, 0.6748], ["Ba", 0.6102, 0.5736, 0.7384], ["O", 0.5743, 0.1544, 0.7888], ["In", 0.5842, 0.0154, 0.6618], ["O", 0.7853, 0.7222, 0.6237], ["Ba", 0.4268, 0.9652, 0.8719], ["O", 0.3654, 0.6814, 0.5785], ["O", 0.536, 0.0796, 0.6981], ["O", 0.8318, 0.3431, 0.6669], ["O", 0.1437, 0.489, 0.6484], ["O", 0.571, 0.5619, 0.6884], ["Ba", 0.2854, 0.7841, 0.6147], ["O", 0.8493, 0.7476, 0.7554], ["In", 0.1266, 0.0453, 0.6559], ["In", 0.4981, 0.1747, 0.6008], ["O", 0.158, 0.8447, 0.5778], ["O", 0.8364, 0.6697, 0.9673], ["O", 0.7225, 0.2159, 0.8378]]}, "structure_after_r2scan": {"lattice_angstrom": [[9.228, 5.328, 0.0], [-9.228, 5.328, 0.0], [0.0, 0.0, 50.328]], "sites_fractional": [["Si", 0.0028, 0.5041, 0.5462], ["Si", 0.1651, 0.8331, 0.5455], ["Si", 0.9955, 0.9938, 0.5457], ["Si", 0.1598, 0.3301, 0.5462], ["Si", 0.3368, 0.6634, 0.5456], ["Si", 0.3319, 0.165, 0.5462], ["Si", 0.4961, 0.4972, 0.5456], ["Si", 0.6671, 0.8323, 0.5344], ["Si", 0.4974, 0.9985, 0.5449], ["Si", 0.669, 0.3326, 0.5445], ["Si", 0.8355, 0.6643, 0.5427], ["Si", 0.8245, 0.1578, 0.545], ["C", 0.1707, 0.6682, 0.5329], ["C", 0.3318, 0.9991, 0.5326], ["C", 0.1635, 0.1634, 0.5337], ["C", 0.3305, 0.4955, 0.5326], ["C", 0.4997, 0.8332, 0.5314], ["C", 0.5, 0.3327, 0.533], ["C", 0.6649, 0.6631, 0.5316], ["C", 0.8347, 0.999, 0.5308], ["C", 0.663, 0.1641, 0.5319], ["C", 0.834, 0.4982, 0.5316], ["C", 0.9996, 0.832, 0.5316], ["C", 0.994, 0.3303, 0.5332], ["Si", 0.1672, 0.6665, 0.4953], ["Si", 0.333, 0.0003, 0.4951], ["Si", 0.1664, 0.1658, 0.4956], ["Si", 0.3318, 0.4981, 0.4952], ["Si", 0.4987, 0.8336, 0.4935], ["Si", 0.4992, 0.3326, 0.4952], ["Si", 0.666, 0.6648, 0.4934], ["Si", 0.8351, 0.0013, 0.4933], ["Si", 0.6659, 0.167, 0.4947], ["Si", 0.8341, 0.4992, 0.4946], ["Si", 0.0011, 0.8335, 0.4946], ["Si", 0.9986, 0.3332, 0.4955], ["C", 0.1667, 0.5, 0.4821], ["C", 0.3333, 0.8333, 0.4821], ["C", 0.1667, 1.0, 0.4821], ["C", 0.3333, 0.3333, 0.4821], ["C", 0.5, 0.6667, 0.4821], ["C", 0.5, 0.1667, 0.4821], ["C", 0.6667, 0.5, 0.4821], ["C", 0.8333, 0.8333, 0.4821], ["C", 0.6667, 1.0, 0.4821], ["C", 0.8333, 0.3333, 0.4821], ["C", 0.0, 0.6667, 0.4821], ["C", 0.0, 0.1667, 0.4821], ["Si", 0.1667, 0.5, 0.4445], ["Si", 0.3333, 0.8333, 0.4445], ["Si", 0.1667, 1.0, 0.4445], ["Si", 0.3333, 0.3333, 0.4445], ["Si", 0.5, 0.6667, 0.4445], ["Si", 0.5, 0.1667, 0.4445], ["Si", 0.6667, 0.5, 0.4445], ["Si", 0.8333, 0.8333, 0.4445], ["Si", 0.6667, 1.0, 0.4445], ["Si", 0.8333, 0.3333, 0.4445], ["Si", 0.0, 0.6667, 0.4445], ["Si", 0.0, 0.1667, 0.4445], ["C", 0.1667, 0.6667, 0.4319], ["C", 0.3333, 0.0, 0.4319], ["C", 0.1667, 0.1667, 0.4319], ["C", 0.3333, 0.5, 0.4319], ["C", 0.5, 0.8333, 0.4319], ["C", 0.5, 0.3333, 0.4319], ["C", 0.6667, 0.6667, 0.4319], ["C", 0.8333, 0.0, 0.4319], ["C", 0.6667, 0.1667, 0.4319], ["C", 0.8333, 0.5, 0.4319], ["C", 0.0, 0.8333, 0.4319], ["C", 0.0, 0.3333, 0.4319], ["Si", 0.1667, 0.6667, 0.3944], ["Si", 0.3333, 0.0, 0.3944], ["Si", 0.1667, 0.1667, 0.3944], ["Si", 0.3333, 0.5, 0.3944], ["Si", 0.5, 0.8333, 0.3944], ["Si", 0.5, 0.3333, 0.3944], ["Si", 0.6667, 0.6667, 0.3944], ["Si", 0.8333, 0.0, 0.3944], ["Si", 0.6667, 0.1667, 0.3944], ["Si", 0.8333, 0.5, 0.3944], ["Si", 0.0, 0.8333, 0.3944], ["Si", 0.0, 0.3333, 0.3944], ["C", 1.0, 0.5, 0.382], ["C", 0.1667, 0.8333, 0.382], ["C", 0.0, 0.0, 0.382], ["C", 0.1667, 0.3333, 0.382], ["C", 0.3333, 0.6667, 0.382], ["C", 0.3333, 0.1667, 0.382], ["C", 0.5, 0.5, 0.382], ["C", 0.6667, 0.8333, 0.382], ["C", 0.5, 1.0, 0.382], ["C", 0.6667, 0.3333, 0.382], ["C", 0.8333, 0.6667, 0.382], ["C", 0.8333, 0.1667, 0.382], ["Si", 1.0, 0.5, 0.3444], ["Si", 0.1667, 0.8333, 0.3444], ["Si", 0.0, 0.0, 0.3444], ["Si", 0.1667, 0.3333, 0.3444], ["Si", 0.3333, 0.6667, 0.3444], ["Si", 0.3333, 0.1667, 0.3444], ["Si", 0.5, 0.5, 0.3444], ["Si", 0.6667, 0.8333, 0.3444], ["Si", 0.5, 1.0, 0.3444], ["Si", 0.6667, 0.3333, 0.3444], ["Si", 0.8333, 0.6667, 0.3444], ["Si", 0.8333, 0.1667, 0.3444], ["C", 0.1667, 0.6667, 0.3319], ["C", 0.3333, 0.0, 0.3319], ["C", 0.1667, 0.1667, 0.3319], ["C", 0.3333, 0.5, 0.3319], ["C", 0.5, 0.8333, 0.3319], ["C", 0.5, 0.3333, 0.3319], ["C", 0.6667, 0.6667, 0.3319], ["C", 0.8333, 0.0, 0.3319], ["C", 0.6667, 0.1667, 0.3319], ["C", 0.8333, 0.5, 0.3319], ["C", 0.0, 0.8333, 0.3319], ["C", 0.0, 0.3333, 0.3319], ["H", 0.1667, 0.6667, 0.3106], ["H", 0.3333, 0.0, 0.3106], ["H", 0.1667, 0.1667, 0.3106], ["H", 0.3333, 0.5, 0.3106], ["H", 0.5, 0.8333, 0.3106], ["H", 0.5, 0.3333, 0.3106], ["H", 0.6667, 0.6667, 0.3106], ["H", 0.8333, 0.0, 0.3106], ["H", 0.6667, 0.1667, 0.3106], ["H", 0.8333, 0.5, 0.3106], ["H", 0.0, 0.8333, 0.3106], ["H", 0.0, 0.3333, 0.3106], ["Si", 0.0037, 0.5005, 0.9986], ["Si", 0.167, 0.8407, 0.9987], ["Si", 0.9902, 0.9933, 0.9988], ["Si", 0.1653, 0.33, 0.9974], ["Si", 0.3351, 0.6676, 0.9972], ["Si", 0.3362, 0.1661, 0.9983], ["Si", 0.507, 0.5026, 0.9988], ["Si", 0.6687, 0.835, 0.0085], ["Si", 0.4967, 0.0041, 0.9995], ["Si", 0.6676, 0.3347, 0.0077], ["Si", 0.8383, 0.6709, 0.9988], ["Si", 0.8322, 0.1674, 1.0], ["C", 0.1694, 0.6701, 0.0109], ["C", 0.3344, 0.0024, 0.0128], ["C", 0.1652, 0.1631, 0.0105], ["C", 0.3358, 0.4999, 0.0104], ["C", 0.5002, 0.8359, 0.0117], ["C", 0.4999, 0.3346, 0.0128], ["C", 0.67, 0.668, 0.0128], ["C", 0.8328, 0.0032, 0.0141], ["C", 0.6656, 0.1668, 0.0131], ["C", 0.8357, 0.5024, 0.0122], ["C", 0.9987, 0.8333, 0.0127], ["C", 0.0009, 0.333, 0.0119], ["Si", 0.1673, 0.6668, 0.0488], ["Si", 0.3328, 0.0003, 0.0497], ["Si", 0.1663, 0.1652, 0.0487], ["Si", 0.3329, 0.4995, 0.0487], ["Si", 0.4985, 0.8334, 0.0503], ["Si", 0.4984, 0.3328, 0.0506], ["Si", 0.6674, 0.6665, 0.0507], ["Si", 0.8346, 0.0014, 0.0511], ["Si", 0.6663, 0.1664, 0.0508], ["Si", 0.835, 0.5011, 0.0504], ["Si", 0.0001, 0.8335, 0.0496], ["Si", 0.001, 0.3335, 0.0493], ["C", 0.1667, 0.5, 0.0624], ["C", 0.3333, 0.8333, 0.0624], ["C", 0.1667, 1.0, 0.0624], ["C", 0.3333, 0.3333, 0.0624], ["C", 0.5, 0.6667, 0.0624], ["C", 0.5, 0.1667, 0.0624], ["C", 0.6667, 0.5, 0.0624], ["C", 0.8333, 0.8333, 0.0624], ["C", 0.6667, 1.0, 0.0624], ["C", 0.8333, 0.3333, 0.0624], ["C", 0.0, 0.6667, 0.0624], ["C", 0.0, 0.1667, 0.0624], ["Si", 0.1667, 0.5, 0.1001], ["Si", 0.3333, 0.8333, 0.1001], ["Si", 0.1667, 1.0, 0.1001], ["Si", 0.3333, 0.3333, 0.1001], ["Si", 0.5, 0.6667, 0.1001], ["Si", 0.5, 0.1667, 0.1001], ["Si", 0.6667, 0.5, 0.1001], ["Si", 0.8333, 0.8333, 0.1001], ["Si", 0.6667, 1.0, 0.1001], ["Si", 0.8333, 0.3333, 0.1001], ["Si", 0.0, 0.6667, 0.1001], ["Si", 0.0, 0.1667, 0.1001], ["C", 0.1667, 0.6667, 0.1126], ["C", 0.3333, 0.0, 0.1126], ["C", 0.1667, 0.1667, 0.1126], ["C", 0.3333, 0.5, 0.1126], ["C", 0.5, 0.8333, 0.1126], ["C", 0.5, 0.3333, 0.1126], ["C", 0.6667, 0.6667, 0.1126], ["C", 0.8333, 0.0, 0.1126], ["C", 0.6667, 0.1667, 0.1126], ["C", 0.8333, 0.5, 0.1126], ["C", 0.0, 0.8333, 0.1126], ["C", 0.0, 0.3333, 0.1126], ["Si", 0.1667, 0.6667, 0.1501], ["Si", 0.3333, 0.0, 0.1501], ["Si", 0.1667, 0.1667, 0.1501], ["Si", 0.3333, 0.5, 0.1501], ["Si", 0.5, 0.8333, 0.1501], ["Si", 0.5, 0.3333, 0.1501], ["Si", 0.6667, 0.6667, 0.1501], ["Si", 0.8333, 0.0, 0.1501], ["Si", 0.6667, 0.1667, 0.1501], ["Si", 0.8333, 0.5, 0.1501], ["Si", 0.0, 0.8333, 0.1501], ["Si", 0.0, 0.3333, 0.1501], ["C", 1.0, 0.5, 0.1625], ["C", 0.1667, 0.8333, 0.1625], ["C", 0.0, 0.0, 0.1625], ["C", 0.1667, 0.3333, 0.1625], ["C", 0.3333, 0.6667, 0.1625], ["C", 0.3333, 0.1667, 0.1625], ["C", 0.5, 0.5, 0.1625], ["C", 0.6667, 0.8333, 0.1625], ["C", 0.5, 1.0, 0.1625], ["C", 0.6667, 0.3333, 0.1625], ["C", 0.8333, 0.6667, 0.1625], ["C", 0.8333, 0.1667, 0.1625], ["Si", 1.0, 0.5, 0.2001], ["Si", 0.1667, 0.8333, 0.2001], ["Si", 0.0, 0.0, 0.2001], ["Si", 0.1667, 0.3333, 0.2001], ["Si", 0.3333, 0.6667, 0.2001], ["Si", 0.3333, 0.1667, 0.2001], ["Si", 0.5, 0.5, 0.2001], ["Si", 0.6667, 0.8333, 0.2001], ["Si", 0.5, 1.0, 0.2001], ["Si", 0.6667, 0.3333, 0.2001], ["Si", 0.8333, 0.6667, 0.2001], ["Si", 0.8333, 0.1667, 0.2001], ["C", 0.1667, 0.6667, 0.2126], ["C", 0.3333, 0.0, 0.2126], ["C", 0.1667, 0.1667, 0.2126], ["C", 0.3333, 0.5, 0.2126], ["C", 0.5, 0.8333, 0.2126], ["C", 0.5, 0.3333, 0.2126], ["C", 0.6667, 0.6667, 0.2126], ["C", 0.8333, 0.0, 0.2126], ["C", 0.6667, 0.1667, 0.2126], ["C", 0.8333, 0.5, 0.2126], ["C", 0.0, 0.8333, 0.2126], ["C", 0.0, 0.3333, 0.2126], ["H", 0.1667, 0.6667, 0.2339], ["H", 0.3333, 0.0, 0.2339], ["H", 0.1667, 0.1667, 0.2339], ["H", 0.3333, 0.5, 0.2339], ["H", 0.5, 0.8333, 0.2339], ["H", 0.5, 0.3333, 0.2339], ["H", 0.6667, 0.6667, 0.2339], ["H", 0.8333, 0.0, 0.2339], ["H", 0.6667, 0.1667, 0.2339], ["H", 0.8333, 0.5, 0.2339], ["H", 0.0, 0.8333, 0.2339], ["H", 0.0, 0.3333, 0.2339], ["Ba", 0.4917, 0.5569, 0.8152], ["O", 0.8308, 0.6606, 0.5749], ["O", 0.1162, 0.0505, 0.752], ["In", 0.5678, 0.2268, 0.8209], ["O", 0.009, 0.4304, 0.8573], ["O", 0.4708, 0.0292, 0.6341], ["In", 0.5065, 0.8771, 0.7319], ["Ba", 0.2879, 0.3268, 0.6146], ["O", 0.361, 0.091, 0.8368], ["Ba", 0.7362, 0.7498, 0.6731], ["O", 0.582, 0.3392, 0.7834], ["O", 0.7218, 0.3193, 0.7244], ["O", 0.5436, 0.5102, 0.9675], ["O", 0.1627, 0.3051, 0.9029], ["O", 0.4926, 0.9861, 0.5773], ["O", 0.769, 0.013, 0.6746], ["O", 0.4207, 0.7779, 0.8247], ["O", 0.0126, 0.2175, 0.7063], ["O", 0.8927, 0.3569, 0.7828], ["O", 0.2533, 0.5002, 0.7861], ["Ba", 0.7617, 0.342, 0.8775], ["In", 0.622, 0.9569, 0.8141], ["O", 0.6779, 0.3328, 0.5776], ["O", 0.3561, 0.683, 0.9653], ["O", 0.2618, 0.162, 0.6824], ["Ba", 0.0388, 0.3086, 0.8185], ["In", 0.6739, 0.5102, 0.6008], ["Ba", 0.8562, 0.5695, 0.8014], ["O", 0.1393, 0.5884, 0.7087], ["Ba", 0.3633, 0.4922, 0.9339], ["In", 0.7569, 0.1609, 0.705], ["In", 0.7188, 0.4983, 0.942], ["O", 0.1164, 0.7477, 0.7932], ["In", 0.1986, 0.4733, 0.8754], ["Ba", 0.9912, 0.5535, 0.6707], ["O", 0.5652, 0.7268, 0.724], ["Ba", 0.1444, 0.7088, 0.9319], ["O", 0.5461, 0.3357, 0.6247], ["Ba", 0.0842, 0.7632, 0.736], ["O", 0.5449, 0.3452, 0.92], ["O", 0.0862, 0.8145, 0.6362], ["Ba", 0.3476, 0.5471, 0.6841], ["O", 0.5097, 0.5112, 0.578], ["Ba", 0.6411, 0.9147, 0.944], ["O", 0.1599, 0.3234, 0.9653], ["Ba", 0.9477, 0.3089, 0.9326], ["Ba", 0.9305, 0.3174, 0.606], ["O", 0.6377, 0.0997, 0.9142], ["O", 0.7129, 0.0615, 0.7431], ["O", 0.0073, 0.8843, 0.695], ["O", 0.7976, 0.1182, 0.5761], ["Ba", 0.6468, 0.8426, 0.5976], ["Ba", 0.1399, 0.0826, 0.9364], ["In", 0.2814, 0.7032, 0.7921], ["Ba", 0.8208, 0.8934, 0.7576], ["O", 0.6279, 0.4146, 0.8428], ["O", 0.9435, 0.9745, 0.9681], ["Ba", 0.2805, 0.0215, 0.7875], ["In", 0.1131, 0.0939, 0.7133], ["O", 0.8074, 0.1477, 0.9687], ["O", 0.9962, 0.4972, 0.9669], ["In", 0.6939, 0.237, 0.7635], ["O", 0.0098, 0.5215, 0.578], ["O", 0.3062, 0.011, 0.9087], ["O", 0.2903, 0.4087, 0.8459], ["In", 0.9807, 0.824, 0.6011], ["O", 0.9626, 0.9728, 0.5776], ["O", 0.8755, 0.5134, 0.917], ["O", 0.3392, 0.1691, 0.5788], ["O", 0.3399, 0.8312, 0.7569], ["O", 0.5007, 0.0097, 0.9674], ["O", 0.7203, 0.8449, 0.8036], ["In", 0.9775, 0.2109, 0.6643], ["O", 0.0389, 0.0968, 0.6386], ["In", 0.4784, 0.1289, 0.9346], ["O", 0.1481, 0.331, 0.578], ["Ba", 0.3681, 0.2579, 0.8733], ["O", 0.1683, 0.8692, 0.9676], ["Ba", 0.0766, 0.4065, 0.7452], ["O", 0.3168, 0.6598, 0.8974], ["O", 0.362, 0.182, 0.9665], ["O", 0.4925, 0.7474, 0.6465], ["Ba", 0.5375, 0.262, 0.6741], ["Ba", 0.5979, 0.4888, 0.7374], ["O", 0.5553, 0.0728, 0.7904], ["In", 0.5595, 0.9503, 0.6608], ["O", 0.7751, 0.7054, 0.623], ["Ba", 0.4146, 0.9164, 0.8706], ["O", 0.3733, 0.6793, 0.5768], ["O", 0.5164, 0.0035, 0.6983], ["O", 0.8193, 0.2851, 0.6687], ["O", 0.1261, 0.4215, 0.6489], ["O", 0.5611, 0.4959, 0.6876], ["Ba", 0.2691, 0.7493, 0.6123], ["O", 0.8329, 0.664, 0.7564], ["In", 0.119, 0.9843, 0.6593], ["In", 0.5032, 0.1555, 0.6001], ["O", 0.1562, 0.8401, 0.5778], ["O", 0.8398, 0.6666, 0.9668], ["O", 0.6705, 0.119, 0.8423]]}, "definitions": "The barrier for holes is the channel's valence edge less the insulator's, and that for electrons is the insulator's conduction edge less the channel's. By our own rule, the glass's valence edge passes over one filled level for every 20 anions, which in oxides usually puts it 0.2 to 0.7 eV under the highest, and with nitrogen can put it further. Its conduction edge passes over up to as many empty levels that are spread over fewer than ten atoms.", "run_times": ["r²SCAN and HSE06 on the channel's crystal (8 atoms): 8 s on 16 vCPUs (Intel Xeon).", "melt, quench and vibrations of the glass with PET-MAD, 6 runs (99 atoms): 694 to 1,998 s each on 4 vCPUs (AMD EPYC, Intel Xeon).", "r²SCAN relaxation of the glass in the DFT code, 6 runs (99 atoms): 405 to 1,136 s each on 16 vCPUs (Intel Xeon).", "levels of the glass in the DFT code, once with HSE06 and twice with dielectric-dependent PBE0, 6 runs (99 atoms): 442 to 890 s each on 16 vCPUs (Intel Xeon).", "melt and quench of the insulator on the channel with PET-MAD, 10 runs (268 atoms): 1,232 to 2,537 s each on 16 vCPUs (AMD EPYC).", "r²SCAN relaxation of the stack in the DFT code, 10 runs (364 atoms): 293 to 583 s each on 16 vCPUs (Intel Xeon)."]}